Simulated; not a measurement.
{"formula": "Ba3Sr2Ca2", "space_group": "C2/m", "property": "Bader charges", "method": {"name": "r²SCAN, with Bader's analysis of the density", "program": "our DFT code", "known_error": "In our tests on over 100 crystals, our DFT code's and VASP's mean charges of an element differed by 0.01 e in the median, and by about 0.3 e at most, in perchlorates, where our DFT code's match a calculation with all the electrons."}, "notes": ["Sites are numbered by element in the order of the structure's list, and are given only where an element's atoms differ by 0.05 e or more.", "A Bader charge is not an oxidation state: in a salt it's usually smaller, and in an alloy it also counts how the atoms share the space.", "Our own script averages the atoms' charges, and gives any maximum of the density on a bond between two like atoms of a non-metal or metalloid to those atoms."], "caution": "Some of these results are doubtful; see the notes after them.", "values": {"mean_charges_e": null}, "structure": {"cell": {"a": 20.536, "b": 4.135, "c": 10.612, "beta": 119.03}, "sites": [["Ba", "2a", 0, 0, 0], ["Ba", "4i", 0.0756, 0, 0.4288], ["Sr", "4i", 0.3487, 0, 0.153], ["Ca", "4i", 0.2929, 0, 0.7122]], "relaxed_in": "r²SCAN", "starting_structure": "a calculated one from the Alexandria database"}, "ground_state": {"method": "r²SCAN", "program": "our DFT code", "energy_above_hull_meV_per_atom": 35, "magnetic_order": "antiferromagnetic"}, "notes_on_the_results": {"notes": ["A run for this analysis departs from the ground state's: a moment differs by 0.19 μB. So one of the two isn't converged, or they are in different states. For that reason its figures, which follow, don't count as the crystal's values.", "Bader charges, in e, as each element's mean: Ba +0.31, Sr +0.22 and Ca −0.69.", "Where an element's atoms differ, their charges by site are: Ba1 +0.39 and Ba2 +0.27.", "The atoms' regions have mean volumes, in Å³, of: Ba 52.7, Sr 52.2 and Ca 65.8.", "The remaining notes are on the crystal's structure and ground state.", "Another structure of this formula, one from Alexandria in space group C2/m too but with its atoms arranged differently, lies 19 meV per atom below the crystal.", "Only some starts reach its moments, and DFT often gives such a metal moments that the real one lacks, so this one's may not be real."]}, "run_times": {"this_property": ["Our DFT code, r²SCAN single point with Bader charges (14 atoms, 144 k-points, spin-polarised): 22 min on 16 vCPUs (Intel Xeon)."]}}